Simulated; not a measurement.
{"formula": "Zr3CoNiIrAl3", "space_group": "P-6", "property": "surface energy and work function", "of": {"face": "(1 0 -1 0)", "terminations": ["Al, with Ir at 0.53 Å beneath it as cut", "ZrNiAl, with Al at 1.49 Å and Co at 2.02 Å beneath it as cut"]}, "method": {"name": "r²SCAN on a slab", "program": "dft", "known_error": "In our r²SCAN tests on four faces of Fe and Ni, work functions were 0.25 to 1.0 eV too low, and Fe's mean surface energy matched measurement; other magnets' are untested."}, "notes": ["The slab was started in the crystal's magnetic order, and no other was tried at the face.", "The surface stress is rough: in our test on one face of a metal, it went from 0.8 to 1.9 N/m with the mesh and the thickness.", "The moments are sizes, for each element's outermost atoms, however deep those lie. Each is within a sphere whose radius is about 0.4 of its atom's shortest bond, so a change in that bond at the face changes the value by that alone.", "The cut breaks 16.6 Zr–Al (3.06 Å), 8.3 Al–Al (3.02 Å), 8.3 Ni–Al (2.44 Å), 8.3 Zr–Ir (2.77 Å), 4.2 Ir–Al (2.70 Å) and 4.2 Zr–Ni (2.88 Å) bonds per nm², for the two new faces together.", "The slab's two sides differ, so its energy and stress are their means, and any pair of numbers is in the order of the terminations.", "The slab is bare and stoichiometric. A learned potential (PET-OMat) chose its cut and starting positions, from which r²SCAN relaxed it, with its middle held. A reconstruction may have been missed, and no other thickness was tried.", "The values leave out spin–orbit coupling.", "The remaining notes are on the crystal's structure and ground state.", "r²SCAN puts the magnetic metals Cr, Fe and Co too low in energy beside many of their compounds, so one that has been made can seem unstable, most of all where that element is among its competing phases.", "r²SCAN can give a metal moments that are too large, or that the real one lacks, and can choose the wrong order."], "caution": "Some of these results are doubtful; see the notes after them.", "structure": {"cell": {"a": 7.045, "c": 3.413}, "sites": [["Zr", "3j", 0.3245, 0.0706, 0], ["Co", "1b", 0, 0, 0.5], ["Ni", "1c", "1/3", "2/3", 0], ["Ir", "1f", "2/3", "1/3", 0.5], ["Al", "3k", 0.0862, 0.6667, 0.5]], "relaxed_in": "r²SCAN", "starting_structure": "a calculated one from the Open Quantum Materials Database", "slab": {"atoms": 18, "thickness_A": 12.2, "surface_cell": {"a": 3.41, "b": 7.04, "gamma": 90.0}}}, "values": {"mean_surface_energy_J_per_m2": 2.2, "work_function_eV": [4.57, 4.31], "mean_tensile_surface_stress_averaged_over_directions_N_per_m": 1.6, "outer_atoms_move_out_from_slab_middle_A": [{"Al": -0.05}, {"Zr": -0.18, "Ni": -0.15, "Al": -0.01}], "moment_within_spheres_of_topmost_atoms_μB": [{"Co": 1.1}, {"Co": 0.06}], "their_moment_within_spheres_in_the_crystal_μB": [{"Co": 0.98}, {"Co": 0.98}]}, "ground_state": {"method": "r²SCAN", "program": "dft", "energy_above_hull_meV_per_atom": 17, "magnetic_order": "ferromagnetic"}, "notes_on_the_results": {"notes": ["Another cut of this face, which the learned potential puts about as low or lower, wasn't calculated to the end or failed a check."]}, "run_times": {"this_property": ["The learned potential PET-OMat, first guess at the structure, which DFT may not use (9 atoms): 7 s on 4 vCPUs (AMD EPYC).", "The learned potential PET-OMat, screening and relaxations of candidate slabs, 3 runs (at most 96 atoms): from 42 s (1 face) to 3.5 min (11 faces) on 16 vCPUs, summing to 5.3 min.", "r²SCAN relaxation in a fixed cell, 4 runs (spin-polarised, cell with vacuum): from 1.7 min (27 atoms, 33 k-points, 9 steps) to 3.8 min (45 atoms, 25 k-points, 6 steps) on 16 vCPUs, summing to 12 min.", "r²SCAN single point, 8 runs (spin-polarised): from 33 s (9 atoms, 1,520 k-points) to 5.6 min (36 atoms, 64 k-points, cell with vacuum) on 16 vCPUs, summing to 16 min.", "Together these used 9.0 vCPU-hours.", "These runs were for 4 cuts of its faces together."]}}